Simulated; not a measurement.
{"formula": "La3CuSiS7", "space_group": "P6_3", "property": "point defect", "of": {"defect": "Cu vacancy"}, "method": {"name": "DD-RSH-CAM supercell at one k-point, with the atoms held where r²SCAN left them after a search in PBEsol, and corrected for its size", "program": "VASP 6.6.1, with our DFT code for the band gap and the permittivities, and pydefect 0.10.1 for the correction", "known_error": "This sort of defect wasn't checked systematically, but donors' levels deeper than 0.1 eV were 0.4 eV from measured ones on average, and anion vacancies' 0.2 eV."}, "notes": ["Charges from +1 to −1 were calculated, in a supercell of 48 atoms whose images lie 10.4 Å apart. There, at one mean-value k-point, away from Γ, VASP relaxed nine defect structures with PBEsol, and then, with r²SCAN, the best at each charge that the defect held. A relaxation stops, often at its first step in the second functional, once it is predicted to gain under 4 meV more in the first or 8 meV in the second, and that gain is counted. One that runs out of steps may have up to 50 meV left. The size correction (after Kumagai and Oba) uses a static permittivity of 14.1 to 15.8 by axis.", "Only the nearest neighbours are listed, so longer bonds may be left out.", "The remaining notes are on the crystal's structure and ground state.", "r²SCAN puts Cu's and Ag's filled d levels too high, so such a compound's gap is typically 0.6 to 1.1 eV too narrow, and can close."], "caution": "Some of these results are doubtful; see the notes after them.", "structure": {"cell": {"a": 10.358, "c": 5.851}, "sites": [["La", "6c", 0.1233, 0.3568, 0], ["Cu", "2a", 0, 0, 0.0223], ["Si", "2b", "1/3", "2/3", 0.4138], ["S", "2b", "1/3", "2/3", 0.7732], ["S", "6c", 0.0843, 0.2466, 0.5135], ["S", "6c", 0.1161, 0.5899, 0.2752]], "relaxed_in": "r²SCAN", "starting_structure": "a calculated one from the Materials Project"}, "values": {"host_band_gap_eV": 3.05, "stable_charges": [1, 0, -1], "further_charges_may_be_stable": true, "transition_levels": [{"charges": "+1/0", "above_valence_band_eV": 0.22, "below_conduction_band_eV": 2.84}, {"charges": "0/-1", "above_valence_band_eV": 1.16, "below_conduction_band_eV": 1.89}]}, "ground_state": {"method": "r²SCAN", "program": "our DFT code", "energy_above_hull_meV_per_atom": 0, "magnetic_order": "none"}, "notes_on_the_results": {"notes": ["VASP then ran DD-RSH-CAM on three of the defect's structures and on the perfect cell, with the atoms held. Those are the states that were stable in r²SCAN or might become so, and the hybrid hasn't tested any other charge. The valence-band top is the perfect cell's highest level, moved by r²SCAN's step from its k-point to the true top, and the gap of 3.1 eV is DD-RSH-CAM's by our DFT code. DD-RSH-CAM's share of exact exchange falls from 100% at short range to 15% at long range, which is the inverse of the crystal's electronic permittivity, and is half way between at 0.4 Å. In our tests DD-RSH-CAM gives Cu₂O its measured gap, but makes those of CuCl, CuBr and CuI 0.5 to 0.8 eV too wide.", "As the Fermi level rises through the gap, the defect's charge goes from +1 to 0, then −1. (+1/0) lies 0.22 eV above the valence-band top and 2.84 eV below the conduction-band bottom. (0/−1) lies 1.16 eV above the valence-band top and 1.89 eV below the conduction-band bottom.", "Counting from the valence-band top, the study from r²SCAN's energies, in HSE06's gap of 2.7 eV, has (+1/0) unsettled at 0.13 eV; (0/−1) at 0.42 eV. That puts (0/−1) 2.25 eV below HSE06's conduction-band bottom. That study's energy at a charge of 0 isn't plain r²SCAN's, whose self-interaction tends to spread a carrier. The trapped hole's energy is taken from its orbital, as calculated in the same structure without that carrier.", "At a charge of −1, its 3 nearest S (at first 2.25 Å away) move about 0.1 Å outwards. At a charge of 0, with one unpaired electron and 87% of the atoms' spin on one Cu, its 3 nearest S (at first 2.25 Å away) move about 0.15 Å outwards. At a charge of +1, one S atom nearby moves 1.0 Å towards the site, and then has 1 S at 2.10 Å, while one other S atom moves 0.9 Å towards the site.", "With self-interaction taken out, the study in r²SCAN traps a hole 0.42 eV from the valence-band top, at a charge of 0. Methods can differ by half an eV or more on such a carrier, even on one structure.", "Much of the conduction-band bottom lies on La, whose 4f levels r²SCAN misplaces, so the defect's levels are less sure than usual.", "The study in r²SCAN has these doubts, which the hybrid hasn't tested. With the Fermi level at the valence-band top, Si on Cu's site and a distant vacancy of Si together cost 1.0 eV less, so there this vacancy may turn into such a pair.", "In the study in r²SCAN, the last hole at a charge of +1 is bound hardly more deeply, if at all, than one that traps itself in the perfect crystal, which gains perhaps 0.19 eV with its self-interaction avoided. So it may belong or pass to the host, and that charge may not be stable."]}, "run_times": {"this_property": ["Our DFT code, r²SCAN DFPT permittivity and Born charges with their ground state (24 atoms, 45 k-points, further k-points of its own for the field's response): 49 s on 16 vCPUs (AMD EPYC).", "Our DFT code, RPA@r²SCAN dielectric matrix at one q-point with its ground state (24 atoms, 2 k-points, 2,268 empty bands, 100 eV screening cutoff): 2.0 min on 16 vCPUs (AMD EPYC).", "Our DFT code, DD-RSH-CAM single point (24 atoms, 36 k-points): 2.0 min on 32 vCPUs (AMD EPYC).", "Our DFT code, DD-RSH-CAM's screened stand-in single point with band energies (24 atoms, 36 k-points, bands at 2 k-points): 3.9 min on 32 vCPUs (AMD EPYC).", "Our DFT code, r²SCAN single point (24 atoms, 36 k-points): 25 s on 4 vCPUs (AMD EPYC).", "Our DFT code, HSE06 single point with band energies (24 atoms, 36 k-points, bands at 2 k-points): 3.6 min on 32 vCPUs (AMD EPYC).", "Our DFT code, r²SCAN single point with band energies (24 atoms, 45 k-points, bands at 4 k-points): 33 s on 4 vCPUs (AMD EPYC).", "Our DFT code, r²SCAN DFPT Γ-point phonons, permittivity and Born charges with their ground state (24 atoms, 45 k-points, further k-points of its own for the field's response): 2.7 min on 16 vCPUs (AMD EPYC).", "pydefect, finite-size charge corrections, 13 runs: 2 to 4 s each on 4 vCPUs, summing to 29 s.", "Its runs, timed or not, include those on the perfect crystal, and the semilocal search for the defect's structures."]}}